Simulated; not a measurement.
{"formula": "Tb3ONSe2", "space_group": "C2/m", "property": "relaxed structure and formation energy", "method": {"name": "r²SCAN", "program": "our DFT code", "known_error": "On compounds of trivalent lanthanides with 4f in the core in our tests, it missed measured volumes by 1.5% and five formation enthalpies by 0.1 eV per atom on average. Its competing phases and elements may have used any of our builds. Put on one zero, their energies agreed within 0.13 meV per atom in nine of ten, but about one magnetic run in fifty ended in another state."}, "notes": ["A learned potential took the relaxation's first steps, and DFT finished it. No distortion of lower symmetry was looked for, except any that an order of spins or orbitals brings, so the crystal may be unstable against one.", "The hull is built from a list of measured and predicted phases of these elements, in the same method. Most of those were relaxed by a learned potential and then loosely by DFT, which in a few left the potential's cell as it was.", "A label such as Tb1 counts that element's sites, in the structure's order.", "Our list of phases has no other structure of this formula, so none was compared.", "Tb is calculated as trivalent, with its 4f electrons held in the core, so their moment and levels are left out. Its PAW file is pslibrary's, regenerated with an added f projector that was set by agreement with VASP.", "Holding 4f in the core leaves false steps in formation energy from one lanthanide to the next. In our tests against measurement, and relative to La₂O₃, the sesquioxides in plain r²SCAN are bound too weakly by 0.4 eV for each Pr, 0.25 for Nd and 0.1 for Sm, and too strongly by up to 0.1 for Tb to Er and 0.2 for Tm. Gd's and Lu's, with 4f in the valence, are 0.15 and 0.2 too weak on that scale. The steps are smaller in alloys. The energy above the hull mostly cancels these steps. A frozen 4f shell overstates the lanthanides' contraction. In our r²SCAN tests against measured cells, insulators' volumes were typically 2% too large with Pr or Nd and 1 to 2% too small with Dy to Tm, against 0.5% too large with Y, La or Lu. Tb's filled 4f level can really lie above the anions' bands, and narrow the gap greatly. Tb₂O₃'s measured optical gap is 3.8 eV (quoted by Gillen et al., arXiv:1208.0503), while in our test HSE06 gave 5.1 with Tb's 4f shell frozen.", "The gap in r²SCAN is usually too narrow, unless a real 4f level lies inside it."], "structure": {"cell": {"a": 15.548, "b": 3.914, "c": 9.753, "beta": 98.17}, "sites": [["Tb", "4i", 0.0476, 0, 0.2586], ["Tb", "4i", 0.1943, 0, 0.675], ["Tb", "4i", 0.3926, 0, 0.0555], ["O", "4i", 0.4627, 0, 0.8623], ["N", "4i", 0.0952, 0, 0.811], ["Se", "4i", 0.2141, 0, 0.1497], ["Se", "4i", 0.3702, 0, 0.5289]], "relaxed_in": "r²SCAN", "before_relaxation": {"source": "a calculated one from the Materials Project", "space_group": "C2/m", "cell": {"a": 15.605, "b": 3.939, "c": 9.765, "beta": 97.38}, "sites": [["Tb", "4i", 0.0439, 0, 0.2606], ["Tb", "4i", 0.1977, 0, 0.6749], ["Tb", "4i", 0.3914, 0, 0.0542], ["O", "4i", 0.4642, 0, 0.8602], ["N", "4i", 0.0981, 0, 0.8129], ["Se", "4i", 0.2121, 0, 0.1501], ["Se", "4i", 0.371, 0, 0.5263]]}}, "values": {"formation_energy_eV_per_atom": -2.593, "energy_above_hull_meV_per_atom": 2, "band_gap_eV": 2.44, "gap_is_direct": false, "least_direct_gap_eV": 2.47, "density_g_per_cm3": 7.52, "volume_Å3_per_atom": 20.98, "magnetic_order_without_4f_moments": "none", "dimensions_of_bonding": 3, "is_polar": false, "nearest_neighbours_Å": {"Tb–N": 2.17, "Tb–O": 2.28, "Tb–Se": 2.84}, "neighbours": {"Tb1": "1 N at 2.23 Å, 2 O at 2.28 Å and 3 Se (1 at 2.93 and 2 at 3.00 Å)", "Tb2": "1 N at 2.17 Å and 5 Se (2 at 2.84, 2 at 2.87 and 1 at 3.26 Å) [TbNSe₅ octahedron, uneven bonds, angles 83 to 102°]", "Tb3": "2 O at 2.28 and 2.31 Å, 2 N at 2.34 Å and 3 Se (1 at 3.05 and 2 at 3.10 Å)", "O": "4 Tb (3 at 2.28 and 1 at 2.31 Å)", "N": "4 Tb (1 at 2.17, 1 at 2.23 and 2 at 2.34 Å)", "Se1": "6 Tb at 2.84 to 3.10 Å", "Se2": "5 Tb (2 at 2.87, 2 at 3.00 and 1 at 3.26 Å)"}, "shortest_distances_of_other_pairs_Å": {"Tb–Tb": 3.49}, "lowest_mixture_of_other_formulas": [{"formula": "Tb4N2Se3", "space_group": "C2/m", "share_of_atoms": 0.643, "formation_energy_eV_per_atom": -2.123, "structure_is_from": "the Materials Project"}, {"formula": "Tb2O2Se", "space_group": "P-3m1", "share_of_atoms": 0.357, "formation_energy_eV_per_atom": -3.445, "structure_is_from": "the Materials Project"}], "energy_above_that_mixture_meV_per_atom": 2}, "notes_on_the_results": {"notes": ["Through its 2 O, 1 N and 3 Se, Tb1 shares edges with 9 Tb, and corners with 4 Tb (Tb–N/Se–Tb 125 to 176°). Through its 1 N and 5 Se, Tb2 shares edges with 10 Tb, and corners with 5 Tb (Tb–N/Se–Tb 125 to 176°). Through its 2 O, 2 N and 3 Se, Tb3 shares edges with 12 Tb, and corners with 3 Tb.", "The formation energy is relative to hcp Tb (taken without spin, though weak 5d moments would lower that metal by about 20 meV per atom in r²SCAN with 4f frozen), O₂ molecules, N₂ molecules and trigonal Se.", "The relaxed crystal is itself among the listed phases, one from the Materials Project, and the Materials Project or the COD lists a sample in its space group.", "No moments survive from a start with parallel spins.", "The band gap is indirect, from the zone-boundary point k = (0, 0, 0.5) to the zone-boundary point k = (1, 0, 0). The least direct gap lies at the zone-boundary point k = (1, 0, 0). Here k is in the reciprocal axes of the conventional cell."]}, "run_times": {"relaxation_and_ground_state": ["Our DFT code, r²SCAN single point (14 atoms, 36 k-points, spin-polarised): 19 s on 4 vCPUs (AMD EPYC).", "Our DFT code, r²SCAN single point (14 atoms, 144 k-points): 11 s on 16 vCPUs (AMD EPYC).", "Our DFT code, r²SCAN relaxation (14 atoms, 36 k-points, 6 steps): 13 s on 16 vCPUs (AMD EPYC).", "Our DFT code, r²SCAN single point with band energies (14 atoms, 36 k-points, bands at 99 k-points): 12 s on 16 vCPUs (AMD EPYC).", "Our DFT code, r²SCAN single point with band energies (14 atoms, 36 k-points, bands at 31 k-points): 19 s on 4 vCPUs (AMD EPYC).", "Together these used 12 vCPU-minutes."]}}